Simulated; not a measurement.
{"formula": "WMn2Pd9", "space_group": "P4/mmm", "property": "magnetic ground state among collinear orders", "method": {"name": "r²SCAN", "program": "dft", "known_error": "On metals of V to Ni other than oxides and halides in our tests, it told rightly whether a magnet has a net moment or is an antiferromagnet in 82 of 96, made strong magnets' net moments 14% too large on average, and gave moments to 13 of 22 that have no magnetic order. Its competing phases and elements may have used any of our builds. Put on one zero, their energies agreed within 0.13 meV per atom in nine of ten, but about one magnetic run in fifty ended in another state."}, "notes": ["The moments are spins alone, and a site's is that within a sphere whose radius is about 0.4 of its atom's shortest bond.", "A label such as Pd1 counts that element's sites, in the structure's order.", "The values with spin–orbit coupling rest on a further run, with no atom moved and the spins started along c. All the others leave it out.", "Plain r²SCAN's moments in the antiferromagnetic metals that we tested were about right where the measured ones are large, but 1 to 2 μB too high where those are about 2 μB or less. Plain r²SCAN also gives moments, small or large, to many metals that have no magnetic order."], "caution": "Some of these results are doubtful; see the notes after them.", "values": {"magnetic_order": "antiferromagnetic", "kind_of_order_is_decided_in_this_method": true, "net_moment_μB_per_formula_unit": 0.0, "site_moments_μB": {"W": [0.1, -0.1], "Mn": [4.22, -4.22], "Pd1": [0.04, -0.04], "Pd3": [0.12, -0.12], "Pd4": [0.06, -0.06]}, "with_spin_orbit": {"sizes_of_spin_moments_μB": {"Mn": 4.22}}, "without_it_on_the_same_k_points": {"sizes_of_spin_moments_μB": {"Mn": 4.22}}, "list_of_orders": [{"order": "the ground state's order (spins opposed in all of the Mn–Mn pairs at 3.78 Å, none at 3.90 Å and none at 7.98 Å)", "energy_meV_per_magnetic_atom": -3.6}, {"order": "spins opposed in all of the Mn–Mn pairs at 3.78 Å, none at 3.90 Å and all at 7.98 Å", "energy_meV_per_magnetic_atom": -1.1}, {"order": "parallel spins", "energy_meV_per_magnetic_atom": 0}, {"order": "spins opposed in none of the Mn–Mn pairs at 3.78 Å, none at 3.90 Å and all at 7.98 Å", "energy_meV_per_magnetic_atom": 4.2}]}, "structure": {"cell": {"a": 3.892, "c": 11.808}, "sites": [["W", "1a", 0, 0, 0], ["Mn", "2g", 0, 0, 0.3384], ["Pd", "1c", 0.5, 0.5, 0], ["Pd", "2e", 0, 0.5, 0.5], ["Pd", "2h", 0.5, 0.5, 0.3297], ["Pd", "4i", 0, 0.5, 0.1599]], "relaxed_in": "r²SCAN", "starting_structure": "a calculated one from the Alexandria database"}, "ground_state": {"method": "r²SCAN", "program": "dft", "energy_above_hull_meV_per_atom": 15}, "notes_on_the_results": {"notes": ["By their coarse meshes of k-points, the list's energies can be several meV off.", "Spins are opposed in all of the Mn–Mn pairs at 3.82 Å and in none at 3.89 Å. The spins form (001) layers 3.8 to 8.0 Å apart, two up and two down.", "This is the lowest state found from 13 collinear starts. The list's distances and energies, per Mn, are from rougher runs with fewer k-points, on the structure relaxed from parallel spins. With the two compared states relaxed and with the full k-points, this state lies 5.3 meV per Mn below parallel spins. The list leaves out further states, from +11.6 up."]}}